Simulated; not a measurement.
{"formula": "BaAuGa2Sn", "space_group": "Imm2", "property": "Mössbauer parameters", "of": {"nucleus": "197Au"}, "method": {"name": "r²SCAN", "program": "dft", "known_error": "Those of linear gold(I) were 11 to 38% too small, and those of square-planar gold(III) up to 1.9 mm/s off, most of all where the measured one is near zero."}, "notes": ["Spin–orbit coupling is left out, which can move the gradients at and beside Au and Sn. In our tests it moved some heavy elements' by next to nothing, and Bi's in Bi₂Se₃ by over half.", "Where the asymmetry is near 1, the signs and Vzz's axis say little.", "The line was fitted to shifts from −1.47 to +2.45 mm/s, so one outside that range may be further off."], "structure": {"cell": {"a": 4.594, "b": 4.767, "c": 11.188}, "sites": [["Ba", "2a", 0, 0, 0], ["Au", "2a", 0, 0, 0.373], ["Ga", "2a", 0, 0, 0.604], ["Ga", "2b", 0, 0.5, 0.7462], ["Sn", "2b", 0, 0.5, 0.2471]], "relaxed_in": "r²SCAN", "starting_structure": "a calculated one from the Alexandria database"}, "values": {"sites": {"Au": {"isomer_shift_mm_per_s": null, "quadrupole_splitting_mm_per_s": 0.88, "Vzz_1e21_V_per_m2": 7.41, "asymmetry": 0.89, "Vzz_axis": "along a"}}}, "ground_state": {"method": "r²SCAN", "program": "dft", "energy_above_hull_meV_per_atom": 11, "magnetic_order": "none"}, "notes_on_the_results": {"notes": ["The parameters are for atoms at rest. Velocities are for the γ ray of 77.3 keV. The splitting has the sign of eQVzz, for the ground level's tabulated quadrupole moment Q of +547 mb (Stone, IAEA, INDC(NDS)-0833, 2021).", "At Au the isomer shift comes out as +3.55 mm/s.", "By Löwdin's projections in the DFT code, Au's d orbitals hold 9.58 electrons, and dxy + dx²−y² − (dxz + dyz)/2 − dz² is 0.00, with z along the axis of Vzz. These counts move charge from anions to cations, so they compare only between sites with like neighbours, and to about 0.03 electron. A positive imbalance makes Vzz more positive, but uneven p orbitals, which aren't counted, often outweigh it.", "The isomer shift is against a source in Pt, from the density at the nucleus by a straight line that is fitted to the measured shifts of 12 sites. It misses those by nearly a fifth of their range, so the shift isn't given as a value.", "The remaining notes are on the crystal's structure and ground state.", "The crystal lies 11 meV per atom above another structure of this formula, one built by analogy with a form of BaAuIn₂Sn, in space group I4mm."]}, "run_times": {"this_property": ["r²SCAN single point with electric field gradients (5 atoms, 3,888 k-points): 1.9 min on 4 vCPUs (Intel Xeon).", "r²SCAN single point with electric field gradients on a coarser k-mesh as a check (5 atoms, 1,600 k-points): 69 s on 4 vCPUs (Intel Xeon).", "r²SCAN single point (5 atoms, 864 k-points): 49 s on 4 vCPUs (AMD EPYC).", "Together these used 16 vCPU-minutes."]}}